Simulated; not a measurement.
{"material": "amorphous SiO₂/largely crystalline HfO₂ with an oxide layer of 75% Ce and 25% Gd", "family": "dipole layers between amorphous silica and largely crystalline hafnia", "design": {"dopant": "Ce", "codopant": "Gd", "share": 25}, "added_cations_1e14_per_cm2": {"Ce": 5.44, "Gd": 1.81}, "method": "Learned potentials made this structure. NEP89 quenched the two films, and PET-MAD relaxed them, and then, with every mass set to 25 u, melted the middle of the stack at 5000 K, held it at 3200 K for 4.5 ps, cooled it to 1400 K in 9 ps and then to 100 K, and relaxed it. r²SCAN in VASP at 420 eV (PAW, Γ point, dipole correction) then relaxed it for up to 12 steps, towards 0.12 eV/Å. Atoms tagged 0 stayed where the potentials put them, and those tagged 2 moved as one body. A threshold shift is the vacuum step of a blank, which is the same stack with a layer of HfO₂, less this stack's. The learned potential is poor for open 4f shells, so it melted Y in place of Gd, and only the DFT relaxation tells the two apart. There Gd is trivalent, with its 4f electrons held in the core, so their levels are left out of the gap. Our DFT code has no PAW file of Eu, Gd or Yb with 4f in the core, so VASP calculated these cells. The undoped ones are our DFT code's.", "check_against_measurements": "This method missed its check: for six elements, differences between mean shifts were 0.32 V off, where 0.25 was allowed and predicting no change gives 0.44. That supports a large change's direction, and not its size. The other quantities are unchecked. No measured shift was compared for Ce. Measured with Gd alone, in other stacks: about −0.35 V from a cap of unknown dose, though +0.11 V without the gate's silicon overlayer (Caraveo-Frescas et al., Applied Physics Letters, 2012).", "limits": "There is no silicon channel, gate metal or fixed charge, and the layer was put at the interface by hand. The potentials have no explicit long-range electrostatics. PET-MAD's energies favour large dipoles more than r²SCAN's do, so it probably exaggerates differences between layers. The slab's free faces can set its gap. The melt's height is fixed by an assumed volume for each oxide, which the added thickness mostly repeats.", "note": "This is one small glass. Its step scatters from glass to glass by 0.6 to 1.2 V, depending on the layer, so only the mean of many is a prediction. A state's shares are of its weight inside VASP's PAW spheres, and another division would give other shares.", "zero_of_the_shifts": "The blank only adds HfO₂ to HfO₂, which should shift nothing, yet its vacuum step lies 0.26 ± 0.05 V from that of the stack with no layer, for an unknown cause. So the zero of these shifts is unsure by about that much, and those from the blank were mostly more negative than the measured ones.", "threshold_shift_of_all_cells_V": {"mean": -0.508, "standard_error": 0.065, "cells": 121, "mean_from_the_stack_with_no_layer": -0.233}, "r2SCAN": {"vacuum_step_hafnia_less_silica_eV": -0.338, "slab_gap_eV": 0.974, "highest_filled_state_shares": {"Si": 0.0, "O": 0.95, "Hf": 0.05, "Gd": 0.0, "Ce": 0.0}, "lowest_empty_state_shares": {"Si": 0.0, "O": 0.01, "Hf": 0.0, "Gd": 0.0, "Ce": 0.99}, "threshold_shift_V": -1.054, "largest_force_left_eV_per_angstrom": 0.116, "dopants": {"Ce": {"effective_coordination_number": 4.67, "oxygen_bond_angstrom": 2.214, "share_of_its_oxygens_on_Si": 0.27, "share_of_its_oxygens_on_Hf": 0.54}, "Gd": {"effective_coordination_number": 5.06, "oxygen_bond_angstrom": 2.279, "share_of_its_oxygens_on_Si": 0.1, "share_of_its_oxygens_on_Hf": 0.5}}, "Si_O_Si_bridges": 44, "oxygens_on_one_Si": 8, "O_O_bonds": 0}, "structure_from_the_learned_potentials": {"cell_angstrom": [10.5, 10.5, 29.0], "elements": "Si O O O O O O O O O Si Si O Si O O O O O Si O O Si Si Si O O Si O O O O O Si Si Si Si O O O Si O Si O O Si O Si O O O O O O O Si Si O O Si O Si Si O O Si O O O O O Si Hf Hf O Hf Hf O O O Hf O Hf O O O O O O O O O O O Hf Hf O O O O O O O O O O O Hf O O O Hf O Hf Hf O Hf O O Hf O Hf Hf O O Hf O O Hf O O Hf Hf O Hf O O O Hf O Hf O O Hf Gd O O O Ce Gd O O O O Ce O O O Ce O O Ce O Ce Ce O O", "tags": "01001000000011111010000110011010001111010101011010101011001001100001111011121212221222222221112211222112122112121211121212221112211121211112122111111111111111111111111", "positions_angstrom": [[1.001, 0.464, 6.039], [0.688, 9.557, 9.993], [0.733, 9.462, 5.412], [10.414, 1.648, 5.697], [1.345, 0.56, 12.254], [9.079, 9.995, 8.376], [3.467, 5.588, 7.251], [7.79, 6.24, 5.051], [2.524, 7.428, 5.426], [0.857, 7.606, 7.364], [3.625, 1.691, 6.502], [9.263, 5.832, 5.633], [8.977, 1.957, 12.212], [4.062, 9.391, 11.503], [6.251, 2.152, 12.116], [5.694, 4.154, 10.327], [6.628, 6.164, 11.655], [1.061, 4.887, 7.6], [10.351, 8.9, 12.388], [0.24, 6.236, 7.993], [2.949, 3.075, 6.989], [9.174, 3.035, 7.73], [0.988, 7.881, 5.761], [6.545, 5.51, 10.124], [3.043, 4.649, 10.974], [4.939, 6.402, 5.102], [7.831, 2.153, 5.673], [9.408, 2.376, 10.73], [0.148, 6.227, 9.631], [4.55, 7.909, 7.183], [4.829, 1.785, 9.898], [6.599, 3.22, 7.73], [0.977, 0.293, 7.644], [2.572, 4.368, 7.863], [7.559, 1.564, 12.953], [0.009, 0.066, 8.937], [0.071, 5.356, 11.044], [7.589, 9.079, 10.247], [10.41, 6.859, 5.041], [5.085, 8.218, 12.055], [3.802, 6.824, 6.218], [7.968, 2.381, 9.942], [9.294, 2.764, 6.107], [7.85, 4.923, 9.358], [5.089, 1.95, 5.835], [5.086, 6.603, 12.189], [2.877, 4.204, 9.433], [7.906, 3.385, 8.707], [10.038, 3.855, 10.702], [3.947, 0.714, 7.736], [4.198, 0.184, 12.448], [9.305, 6.053, 7.258], [10.342, 1.413, 9.839], [6.349, 5.993, 7.213], [1.603, 5.014, 11.596], [5.238, 2.791, 11.055], [7.565, 9.588, 8.706], [6.233, 4.165, 5.276], [2.538, 8.809, 11.603], [6.339, 5.727, 5.606], [6.504, 0.295, 8.481], [4.944, 0.467, 8.99], [1.085, 9.589, 11.587], [2.498, 0.951, 5.591], [7.126, 8.416, 7.687], [6.422, 2.822, 6.143], [9.533, 4.225, 5.381], [9.748, 6.124, 12.2], [5.816, 6.794, 9.427], [3.951, 5.962, 11.207], [4.477, 9.722, 9.936], [5.906, 7.376, 7.918], [1.848, 2.803, 19.808], [8.871, 2.765, 19.871], [0.127, 1.631, 20.2], [8.842, 7.038, 23.53], [5.34, 8.033, 19.822], [1.838, 8.293, 21.946], [3.572, 1.676, 19.773], [1.841, 0.318, 22.141], [3.59, 9.705, 22.43], [5.34, 8.293, 21.948], [6.983, 5.421, 18.479], [0.094, 5.889, 23.954], [3.59, 3.082, 23.901], [8.841, 5.566, 22.144], [0.091, 8.328, 23.903], [5.339, 3.042, 21.945], [7.087, 3.081, 23.9], [7.09, 8.331, 23.906], [3.592, 0.642, 23.954], [1.585, 9.316, 18.248], [3.567, 6.883, 19.999], [8.775, 6.497, 18.23], [3.591, 4.453, 22.43], [0.091, 9.703, 22.432], [9.116, 3.87, 18.189], [7.069, 6.89, 20.062], [0.091, 3.08, 23.899], [7.09, 0.641, 23.959], [1.841, 3.043, 21.945], [7.141, 9.411, 20.311], [3.481, 4.189, 20.277], [3.591, 5.891, 23.957], [1.767, 6.675, 18.223], [8.84, 8.293, 21.948], [5.343, 0.317, 22.14], [0.033, 0.156, 18.786], [5.357, 6.624, 18.265], [5.34, 5.567, 22.141], [3.559, 9.466, 16.421], [7.09, 9.704, 22.434], [0.108, 5.205, 16.209], [1.842, 7.038, 23.528], [5.344, 2.721, 19.767], [5.208, 4.13, 18.371], [7.144, 0.121, 18.578], [8.84, 0.317, 22.145], [5.531, 9.363, 18.338], [5.341, 1.788, 23.528], [0.059, 6.895, 20.017], [8.84, 1.789, 23.53], [5.34, 7.038, 23.53], [7.089, 5.892, 23.954], [8.893, 1.366, 18.346], [3.188, 5.453, 14.63], [7.159, 4.182, 20.161], [0.091, 0.641, 23.955], [1.842, 1.79, 23.528], [0.114, 9.419, 20.363], [8.922, 9.349, 18.347], [1.83, 8.035, 19.859], [7.089, 4.454, 22.43], [1.505, 1.491, 18.056], [0.092, 4.454, 22.429], [7.093, 1.627, 20.072], [2.336, 1.23, 15.339], [4.827, 6.017, 13.641], [8.793, 7.944, 19.818], [1.843, 5.568, 22.138], [0.019, 5.438, 18.49], [3.587, 8.332, 23.9], [8.84, 3.042, 21.946], [3.625, 5.46, 18.533], [8.929, 10.022, 15.166], [5.61, 1.497, 18.045], [7.458, 2.325, 14.352], [7.163, 4.532, 16.587], [1.036, 2.854, 16.262], [2.073, 7.968, 16.433], [10.485, 8.408, 15.695], [7.733, 10.452, 13.185], [9.929, 1.679, 15.707], [8.317, 7.937, 14.163], [3.691, 0.136, 18.029], [3.46, 5.879, 16.456], [3.788, 3.342, 11.747], [2.333, 3.678, 14.44], [10.112, 6.612, 14.632], [1.833, 4.077, 18.175], [3.554, 9.386, 20.212], [2.824, 1.545, 13.443], [1.832, 6.826, 14.409], [8.227, 8.333, 12.13], [7.764, 2.615, 16.437], [7.484, 0.316, 16.463], [0.121, 4.213, 20.239]]}, "structure_after_r2SCAN": {"cell_angstrom": [10.5, 10.5, 29.0], "elements": "Si O O O O O O O O O Si Si O Si O O O O O Si O O Si Si Si O O Si O O O O O Si Si Si Si O O O Si O Si O O Si O Si O O O O O O O Si Si O O Si O Si Si O O Si O O O O O Si Hf Hf O Hf Hf O O O Hf O Hf O O O O O O O O O O O Hf Hf O O O O O O O O O O O Hf O O O Hf O Hf Hf O Hf O O Hf O Hf Hf O O Hf O O Hf O O Hf Hf O Hf O O O Hf O Hf O O Hf Gd O O O Ce Gd O O O O Ce O O O Ce O O Ce O Ce Ce O O", "tags": "01001000000011111010000110011010001111010101011010101011001001100001111011121212221222222221112211222112122112121211121212221112211121211112122111111111111111111111111", "positions_angstrom": [[1.001, 0.464, 6.039], [0.688, 9.516, 9.962], [0.733, 9.462, 5.412], [10.414, 1.648, 5.697], [1.347, 0.527, 12.188], [9.079, 9.995, 8.376], [3.467, 5.588, 7.251], [7.79, 6.24, 5.051], [2.524, 7.428, 5.426], [0.857, 7.606, 7.364], [3.625, 1.691, 6.502], [9.263, 5.832, 5.633], [8.964, 1.945, 12.212], [4.065, 9.355, 11.487], [6.25, 2.085, 12.079], [5.709, 4.12, 10.335], [6.626, 6.146, 11.648], [1.061, 4.887, 7.6], [10.364, 8.864, 12.364], [0.24, 6.236, 7.993], [2.949, 3.075, 6.989], [9.174, 3.035, 7.73], [0.988, 7.881, 5.761], [6.536, 5.489, 10.121], [3.05, 4.622, 10.965], [4.939, 6.402, 5.102], [7.831, 2.153, 5.673], [9.402, 2.353, 10.726], [0.151, 6.221, 9.628], [4.55, 7.909, 7.183], [4.795, 1.773, 9.889], [6.599, 3.22, 7.73], [0.977, 0.293, 7.644], [2.572, 4.368, 7.863], [7.546, 1.501, 12.933], [0.012, 0.049, 8.933], [0.082, 5.326, 11.022], [7.57, 9.066, 10.24], [10.41, 6.859, 5.041], [5.069, 8.179, 12.061], [3.802, 6.824, 6.218], [7.968, 2.364, 9.929], [9.294, 2.764, 6.107], [7.853, 4.92, 9.363], [5.089, 1.95, 5.835], [5.083, 6.566, 12.191], [2.889, 4.185, 9.425], [7.906, 3.385, 8.707], [10.041, 3.828, 10.686], [3.947, 0.714, 7.736], [4.197, 0.156, 12.422], [9.305, 6.053, 7.258], [10.338, 1.385, 9.845], [6.349, 5.993, 7.213], [1.606, 4.977, 11.581], [5.229, 2.757, 11.052], [7.565, 9.588, 8.706], [6.233, 4.165, 5.276], [2.543, 8.771, 11.576], [6.339, 5.727, 5.606], [6.504, 0.295, 8.481], [4.94, 0.453, 8.988], [1.093, 9.548, 11.552], [2.498, 0.951, 5.591], [7.126, 8.416, 7.687], [6.422, 2.822, 6.143], [9.533, 4.225, 5.381], [9.741, 6.092, 12.162], [5.814, 6.775, 9.42], [3.957, 5.936, 11.189], [4.494, 9.691, 9.924], [5.906, 7.376, 7.918], [1.908, 2.612, 19.737], [8.983, 2.568, 19.767], [0.189, 1.425, 20.128], [8.891, 6.835, 23.425], [5.34, 7.874, 19.746], [1.887, 8.089, 21.841], [3.644, 1.524, 19.636], [1.89, 0.115, 22.036], [3.64, 9.501, 22.325], [5.39, 8.089, 21.843], [6.93, 5.311, 18.414], [0.143, 5.685, 23.849], [3.64, 2.878, 23.796], [8.89, 5.363, 22.039], [0.14, 8.125, 23.798], [5.388, 2.839, 21.84], [7.136, 2.877, 23.795], [7.139, 8.128, 23.8], [3.641, 0.438, 23.849], [1.63, 9.146, 18.168], [3.592, 6.7, 19.948], [8.82, 6.204, 18.224], [3.64, 4.25, 22.324], [0.14, 9.5, 22.327], [9.583, 3.466, 17.949], [7.066, 6.721, 19.963], [0.141, 2.877, 23.794], [7.139, 0.438, 23.854], [1.89, 2.84, 21.84], [7.197, 9.208, 20.224], [3.512, 4.007, 20.188], [3.641, 5.688, 23.852], [1.817, 6.494, 18.176], [8.889, 8.089, 21.843], [5.392, 0.114, 22.035], [0.072, -0.053, 18.723], [5.322, 6.502, 18.168], [5.389, 5.364, 22.036], [3.599, 9.314, 16.288], [7.14, 9.5, 22.329], [0.202, 5.139, 16.156], [1.892, 6.835, 23.423], [5.429, 2.545, 19.676], [5.246, 3.994, 18.312], [7.19, -0.082, 18.542], [8.889, 0.113, 22.04], [5.551, 9.224, 18.282], [5.391, 1.585, 23.423], [0.109, 6.712, 19.946], [8.89, 1.586, 23.424], [5.389, 6.835, 23.425], [7.138, 5.688, 23.849], [8.922, 1.122, 18.306], [3.184, 5.294, 14.565], [7.29, 3.979, 19.964], [0.141, 0.438, 23.85], [1.891, 1.587, 23.423], [0.158, 9.217, 20.272], [8.975, 9.117, 18.271], [1.867, 7.856, 19.789], [7.138, 4.251, 22.324], [1.514, 1.32, 17.991], [0.141, 4.251, 22.324], [7.158, 1.447, 20.005], [2.153, 1.056, 15.279], [4.828, 5.932, 13.626], [8.831, 7.725, 19.752], [1.893, 5.365, 22.033], [0.101, 5.258, 18.44], [3.636, 8.129, 23.795], [8.889, 2.839, 21.841], [3.636, 5.292, 18.482], [8.97, 9.895, 15.112], [5.729, 1.372, 17.957], [7.384, 2.228, 14.342], [7.349, 4.384, 16.632], [0.927, 2.71, 16.317], [2.104, 7.793, 16.346], [10.496, 8.238, 15.612], [7.745, 10.382, 13.107], [9.826, 1.528, 15.626], [8.33, 7.806, 14.078], [3.726, -0.028, 17.934], [3.462, 5.696, 16.377], [3.787, 3.323, 11.75], [2.338, 3.516, 14.445], [10.099, 6.438, 14.589], [1.918, 3.9, 18.103], [3.587, 9.207, 20.105], [2.792, 1.471, 13.452], [1.822, 6.635, 14.299], [8.256, 8.287, 12.086], [7.712, 2.386, 16.458], [7.478, 0.099, 16.42], [0.157, 4.023, 20.161]]}, "run_times": ["melt and quench of 2 cells with the learned potential PET-MAD, 64 runs (167 atoms): 2,707 to 6,148 s each on 4 vCPUs (AMD EPYC, Intel Xeon).", "r²SCAN relaxation in VASP, 127 runs (167 atoms): 1,610 to 22,745 s each on 16 vCPUs (AMD EPYC, Intel Xeon).", "HSE06 single point in VASP, 4 runs (167 atoms): 1,684 to 2,945 s each on 16 vCPUs (AMD EPYC, Intel Xeon).", "r²SCAN relaxation in VASP, with no result as it passed its time limit: 24,004 s on 16 vCPUs (Intel Xeon)."]}